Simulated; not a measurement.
{"fragment": "CH3CH2CH2CH2", "formula": "C4H9", "face": "CoSi₂(111)", "about": "Part of a network of reactions for the thermal atomic layer deposition of CoSi2 on itself. The slab was cut from the crystal at rev-vdW-DF2's lattice (a = 5.349 Å), and is 10.7 Å thick, with its lowest 50% of atoms held and Si outermost. In rev-vdW-DF2 it had the lowest surface energy of 18 endings of 9 low-index faces that aren't polar, each in its smallest cell, at chemical potentials midway between those of the film's equilibria with its two neighbouring solids. In rev-vdW-DF2's tests of this slab with Cl, CO and an adatom, a finer k-mesh than the energies' moved an energy of adsorption by up to 0.02 eV (1.6%), a wider cell (where the site was the same) by 0.01 eV (1.2%), and more held layers by 0.09 eV (7.5%), where the percentages are of those energies' mean size.", "method": "Plane-wave PAW DFT. rev-vdW-DF2 made the structures and vibrations, from starts that learned potentials proposed, and r²SCAN+rVV10, optB88-vdW and RPBE are single points on those structures. optB88-vdW is close kin to rev-vdW-DF2, so their agreement shows little, and RPBE has no dispersion, so it binds large fragments too weakly. A star marks what is adsorbed. Each fragment is alone in its cell on a clean face, where a film that grows is crowded and rough. Energies are electronic, with no zero-point energy unless they say so. The slab is Co36Si72, with its lowest 54 atoms held, in a cell of 1.12 nm² by 30 Å, with a dipole correction. Its k-mesh is 2×2 shifted for structures and 3×3 shifted for energies, which are extrapolated from a Gaussian smearing of 0.2 eV. Each energy had a search for lower electronic states. rev-vdW-DF2's also tested for a magnet, and the other methods have spin only where it found one. Free molecules and solids were relaxed in rev-vdW-DF2 too, in cells and meshes of their own, and each method has one cutoff for them and the slab. Atoms count as bonded within 1.22 times the sum of their covalent radii plus 0.1 Å, and hollows of different stacking aren't told apart. Wavenumbers are with the slab held still, so by the reduced mass the stretch of a bond to one of its atoms is too low, by up to about half where that atom is much the lighter.", "search": "The learned potential PET-MAD relaxed 112 starts, which were made by docking it at random sites. It then tried 64 changes to the lowest. Another learned potential relaxed 144 more starts. DFT relaxed 5 of the proposed structures.", "known_errors": ["Against 9 binding energies of H, O and small molecules on Ru, Rh and Ir, derived from measurements, the mean absolute error was 0.33 eV (29% of the mean size) in rev-vdW-DF2, 0.49 (43%) in r²SCAN+rVV10, 0.33 (29%) in optB88-vdW and 0.29 (25%) in RPBE. In rev-vdW-DF2, all of them were too strong. RPBE's error is mostly that of NH₃ and two alkanes, which it binds too weakly or not at all. In rev-vdW-DF2, 7 differences between them of over 0.2 eV (0.61 on average) were 25% off, and 100% had the right sign. So rev-vdW-DF2 missed our pass mark (0.2 eV and 25%, with differences under 50% off and 85% right in sign). Trends between faces are barely tested. No measured case had a halogen, a precursor or a large ligand, or was on Mo or a compound.", "A random 75 early fragments were searched again, about three times as hard and from another seed. In rev-vdW-DF2 that found a state over 0.1 eV lower (3% of a mean formation energy) in 6 of them, by at most 0.8 eV. The larger ones among them had had about 50 to 65 starts on PET-MAD, where later ones have 112."], "first_starts_that_became_something_else_on_PET-MAD": {"CH3CH2CHCH2* + H*": 1}, "formation_energy_eV": {"reaction": "4 CH4(g) → CH3CH2CH2CH2* + 3.5 H2(g)", "rev-vdW-DF2": 1.9, "r²SCAN+rVV10": 2.07, "optB88-vdW": 1.85, "RPBE": 2.94, "range": "1.09 eV, 50% of their mean size (0.22 eV without RPBE)", "signs": "agree"}, "in_rev-vdW-DF2": {"bonded": "C to 1 Si", "bonds_to_the_slab_Å": {"C1–Si(s)": [1.92]}, "own_bonds_Å": {"C1–C4": 1.53, "C4–C7": 1.53, "C7–C10": 1.53}, "bader_charge_e": -0.57, "bader_charges_e": {"C1": -0.62, "C4": 0.05, "C7": 0.06, "C10": 0.03}, "work_function_eV": {"clean": 5.15, "with_it": 4.82}, "largest_move_of_a_slab_atom_Å": 0.07, "structure_Å": "C1 0.00 0.00 1.98; H2 0.06 1.07 2.25; H3 0.97 -0.45 2.25; C4 -1.15 -0.69 2.72; H5 -1.19 -1.75 2.43; H6 -2.11 -0.25 2.41; C7 -1.02 -0.59 4.24; H8 -0.99 0.47 4.54; H9 -0.05 -1.03 4.55; C10 -2.17 -1.30 4.96; H11 -2.07 -1.23 6.05; H12 -2.20 -2.37 4.70; H13 -3.14 -0.86 4.68; Si(s) -0.09 -0.05 0.07"}, "run_times": ["a search for a fragment's poses with the learned potential PET-MAD (121 atoms): 925 s on 16 vCPUs (Intel Xeon).", "relaxations with a learned potential, and not DFT (121 atoms): 23 s on one shared H100.", "rev-vdW-DF2 relaxation of a slab, 6 runs (108 to 121 atoms): 32 to 688 s each on 16 vCPUs (AMD EPYC, Intel Xeon).", "rev-vdW-DF2 single point on a slab, with a search for lower electronic states, 3 runs (108 to 121 atoms): 27 to 900 s each on 16 vCPUs (AMD EPYC, Intel Xeon).", "r²SCAN+rVV10 single point on a slab, with a search for lower electronic states, 2 runs (108 to 121 atoms): 159 to 220 s each on 16 vCPUs (AMD EPYC).", "optB88-vdW single point on a slab, with a search for lower electronic states, 2 runs (108 to 121 atoms): 43 to 58 s each on 16 vCPUs (AMD EPYC).", "RPBE single point on a slab, with a search for lower electronic states, 2 runs (108 to 121 atoms): 38 to 44 s each on 16 vCPUs (AMD EPYC).", "rev-vdW-DF2 force constants of an adsorbate by finite differences in the DFT code, 3 runs (121 atoms): 619 to 1,045 s each on 16 vCPUs (Intel Xeon)."]}